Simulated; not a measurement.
{"formula": "Nb14MoIn", "space_group": "P4/mmm", "property": "orbital make-up of the electronic states", "method": {"name": "r²SCAN, with Löwdin's projections of the states", "program": "our DFT code", "known_error": "In our tests on 61 crystals, our DFT code and VASP agreed within 0.05 eV on a centre and 1 point on a share nine times in ten, but another choice of orbitals often changes a share by 10 to 60% of itself, and typically moves a centre by 0.1 eV, or by 0.3 for an early metal's d and 0.7 for a metal's p."}, "notes": ["Our DFT code projects the states on free atoms' orbitals, made orthogonal by Löwdin's method, and our own script averages over energy, so counts and shares are approximate.", "A shell's centre is the mean energy of the middle 80% of its filled states, over all its element's atoms, and its marks are the means around their 10% and 90% points. Its count includes its share of the bonds, so a formally empty shell has one too.", "Energies are from the Fermi level, and states are counted down to −17 eV. A shell may have gaps between its marks, so its centre is a mean and needn't be a level. Weight in a distant band can pull a mark far out, and the centre too.", "Densities of states are of both spins, and are converged to about 5%, except beside narrow peaks and in dips. Those at the Fermi level are averaged over about 0.1 eV, so beside a steep edge they take in its tail.", "The rest of the states lies in shells that aren't named, such as most elements' outer s, or in no orbital, as between the atoms. Most metals' empty p shells aren't projected on, so their neighbours' counts and shares take in part of that weight.", "These states are calculated without spin–orbit coupling, which would split In 5p."], "values": {"filled_shells": {"Nb 4d": {"electrons_per_atom": 4.2, "centre_eV": -1.79, "lower_mark_eV": -3.5, "upper_mark_eV": -0.4}, "Mo 4d": {"electrons_per_atom": 5.2, "centre_eV": -2.04, "lower_mark_eV": -3.5, "upper_mark_eV": -0.6}, "In 5s": {"electrons_per_atom": 1.0, "centre_eV": -6.75, "lower_mark_eV": -7.3, "upper_mark_eV": -3.7}, "In 5p": {"electrons_per_atom": 2.3, "centre_eV": -2.78, "lower_mark_eV": -4.5, "upper_mark_eV": -0.8}}, "states_at_the_fermi_level_per_eV_per_atom": 1.14, "mean_states_per_eV_per_atom_in_ranges_from_the_fermi_level": {"−1.5 to 0 eV": 1.26, "−0.3 to 0 eV": 1.09, "0 to 0.3 eV": 1.01, "0 to 1.5 eV": 0.69}, "shares_at_the_fermi_level_percent": {"Nb 4d": 81, "Mo 4d": 4, "In 5p": 2, "the rest": 12}, "states_at_the_fermi_level_per_eV_per_atom_of_its_element": {"Nb 4d": 1.06, "Mo 4d": 0.73, "In 5s": 0.077, "In 5p": 0.35}}, "structure": {"cell": {"a": 6.614, "c": 6.607}, "sites": [["Nb", "1a", 0, 0, 0], ["Nb", "1c", 0.5, 0.5, 0], ["Nb", "2e", 0, 0.5, 0.5], ["Nb", "2f", 0, 0.5, 0], ["Nb", "8r", 0.2415, 0.2415, 0.2479], ["Mo", "1b", 0, 0, 0.5], ["In", "1d", 0.5, 0.5, 0.5]], "relaxed_in": "r²SCAN", "starting_structure": "a calculated one from the Alexandria database"}, "ground_state": {"method": "r²SCAN", "program": "our DFT code", "energy_above_hull_meV_per_atom": 20, "magnetic_order": "none"}, "notes_on_the_results": {"notes": ["Within 1.5 eV of the Fermi level the density of states, per eV and atom and averaged over about 0.1 eV, is highest (1.59) at −1.45 eV. It stays above half of that from −2.23 to +0.38 eV, which reaches beyond those 1.5 eV. Within 1.5 eV of the Fermi level it is lowest (0.46) at +1.30 eV."]}, "run_times": {"this_property": ["Our DFT code, r²SCAN single point with density of states (16 atoms, 6×6×6 k-mesh, 10×10×10 k-mesh for the density of states): 30 s on 16 vCPUs (AMD EPYC)."]}}